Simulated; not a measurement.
{"material": "amorphous Ti₀.₈Mg₀.₂O₁.₅₄N₀.₁₇ on 4H-SiC", "family": "amorphous insulators on GaN and silicon carbide", "design": {"channel": "4H-SiC", "host": "Ti", "guest": "Mg", "share": 0.2, "nitrogen": 0.1}, "what": "one periodic stack of amorphous Ti₀.₈Mg₀.₂O₁.₅₄N₀.₁₇ and 4H-SiC(0001), with two interfaces", "formula": "Mg8Ti32C120H24N8O72Si120", "method": "Quenched from the melt with the learned potential PET-MAD, and partly relaxed in r²SCAN with the channel's inner planes held. The barriers use this stack's line-up, HSE06 edges for the channel, and dielectric-dependent PBE0 edges for the vibrating glass. The channel is two mirrored halves, whose backs are capped with hydrogen and face each other across a gap.", "check_against_measurements": {"summary": "Barriers for holes were compared with 18 photoemission values from three groups, mostly of simple oxides on GaN. A change of insulator within one group's values was 0.63 eV off, against 1.03 eV for predicting no change, but among the metal oxides alone it was hardly better than predicting no change. Barriers for electrons failed the same check (1.6 eV off, no better than no change), and oxynitrides, the interface's own dipole and the other properties are unchecked.", "properties": {"barrier for holes": {"bar": "missed, with an error in a change of 0.63 eV, where 0.5 was allowed and predicting no change gives 1.03", "least_change_taken_as_resolved": "0.65 eV"}}, "failed": {"barrier for electrons": "an error in a change of 1.63 eV, against a bar of 0.50 and 1.60 for predicting no change"}}, "known_limit": "Against 12 measured cases on GaN and SiC, ten of this method's conduction edges were within about 0.8 eV, as often high as low. MgO's was about 3 eV too low, and that of an oxide of Al and Ti 1.5 eV too high. So a change in the barrier for electrons between insulators was no better than predicting none.", "caveats": ["By our own rule, a cell is partly crystallised if its cations' strongest Bragg peak is over half a perfect crystal's. Glassy ones have 0.15 to 0.4 of it, and some lie between.", "The hybrid's gaps of these glasses can miss those of real films by about 2 eV either way. Silica's is 9.9 eV against a measured 8.9 (Afanas'ev and Stesmans, 2000), and MgO's barriers on GaN are 2.3 eV for holes and 0.1 for electrons, against a measured 1.2 and 2.8 (Supardan and colleagues, 2019)."], "quench_ps": 13.8, "partly_crystallised": false, "strongest_bragg_peak_of_the_cations": 0.309, "barriers_ev": {"electrons": -0.372, "holes": 1.339}, "r2scan_gap_at_one_k_point_ev": 1.914, "largest_force_left_ev_angstrom": 0.018, "structure_from_learned_potential": {"lattice_angstrom": [[9.228, 5.328, 0.0], [-9.228, 5.328, 0.0], [0.0, 0.0, 45.128]], "sites_fractional": [["Si", 0.001, 0.5061, 0.6074], ["Si", 0.1693, 0.8442, 0.6085], ["Si", 0.0007, 0.0057, 0.6076], ["Si", 0.1666, 0.3382, 0.6068], ["Si", 0.3365, 0.6723, 0.6071], ["Si", 0.3337, 0.1716, 0.6075], ["Si", 0.5018, 0.5046, 0.607], ["Si", 0.6705, 0.8395, 0.6075], ["Si", 0.5021, 0.0045, 0.607], ["Si", 0.6677, 0.342, 0.6075], ["Si", 0.8335, 0.6741, 0.608], ["Si", 0.8375, 0.1723, 0.6065], ["C", 0.169, 0.6743, 0.5947], ["C", 0.3361, 0.0061, 0.5936], ["C", 0.1667, 0.1704, 0.5932], ["C", 0.3343, 0.5041, 0.5937], ["C", 0.503, 0.8381, 0.5929], ["C", 0.4995, 0.3367, 0.5931], ["C", 0.6675, 0.6713, 0.5933], ["C", 0.8356, 0.0044, 0.593], ["C", 0.669, 0.1732, 0.5945], ["C", 0.8351, 0.5075, 0.5937], ["C", 0.0005, 0.8385, 0.5941], ["C", 0.002, 0.3402, 0.5928], ["Si", 0.1671, 0.6683, 0.552], ["Si", 0.3337, 0.0009, 0.5517], ["Si", 0.1664, 0.167, 0.5515], ["Si", 0.3335, 0.5006, 0.5516], ["Si", 0.5006, 0.834, 0.5514], ["Si", 0.4997, 0.3336, 0.5515], ["Si", 0.6669, 0.6674, 0.5516], ["Si", 0.8337, 0.0004, 0.5514], ["Si", 0.6669, 0.1678, 0.5519], ["Si", 0.8336, 0.5015, 0.5517], ["Si", 0.9999, 0.834, 0.5519], ["Si", 0.0004, 0.3345, 0.5513], ["C", 0.1667, 0.5, 0.5376], ["C", 0.3333, 0.8333, 0.5376], ["C", 0.1667, 1.0, 0.5376], ["C", 0.3333, 0.3333, 0.5376], ["C", 0.5, 0.6667, 0.5376], ["C", 0.5, 0.1667, 0.5376], ["C", 0.6667, 0.5, 0.5376], ["C", 0.8333, 0.8333, 0.5376], ["C", 0.6667, 1.0, 0.5376], ["C", 0.8333, 0.3333, 0.5376], ["C", 0.0, 0.6667, 0.5376], ["C", 0.0, 0.1667, 0.5376], ["Si", 0.1667, 0.5, 0.4957], ["Si", 0.3333, 0.8333, 0.4957], ["Si", 0.1667, 1.0, 0.4957], ["Si", 0.3333, 0.3333, 0.4957], ["Si", 0.5, 0.6667, 0.4957], ["Si", 0.5, 0.1667, 0.4957], ["Si", 0.6667, 0.5, 0.4957], ["Si", 0.8333, 0.8333, 0.4957], ["Si", 0.6667, 1.0, 0.4957], ["Si", 0.8333, 0.3333, 0.4957], ["Si", 0.0, 0.6667, 0.4957], ["Si", 0.0, 0.1667, 0.4957], ["C", 0.1667, 0.6667, 0.4817], ["C", 0.3333, 0.0, 0.4817], ["C", 0.1667, 0.1667, 0.4817], ["C", 0.3333, 0.5, 0.4817], ["C", 0.5, 0.8333, 0.4817], ["C", 0.5, 0.3333, 0.4817], ["C", 0.6667, 0.6667, 0.4817], ["C", 0.8333, 0.0, 0.4817], ["C", 0.6667, 0.1667, 0.4817], ["C", 0.8333, 0.5, 0.4817], ["C", 0.0, 0.8333, 0.4817], ["C", 0.0, 0.3333, 0.4817], ["Si", 0.1667, 0.6667, 0.4399], ["Si", 0.3333, 0.0, 0.4399], ["Si", 0.1667, 0.1667, 0.4399], ["Si", 0.3333, 0.5, 0.4399], ["Si", 0.5, 0.8333, 0.4399], ["Si", 0.5, 0.3333, 0.4399], ["Si", 0.6667, 0.6667, 0.4399], ["Si", 0.8333, 0.0, 0.4399], ["Si", 0.6667, 0.1667, 0.4399], ["Si", 0.8333, 0.5, 0.4399], ["Si", 0.0, 0.8333, 0.4399], ["Si", 0.0, 0.3333, 0.4399], ["C", 1.0, 0.5, 0.426], ["C", 0.1667, 0.8333, 0.426], ["C", 0.0, 0.0, 0.426], ["C", 0.1667, 0.3333, 0.426], ["C", 0.3333, 0.6667, 0.426], ["C", 0.3333, 0.1667, 0.426], ["C", 0.5, 0.5, 0.426], ["C", 0.6667, 0.8333, 0.426], ["C", 0.5, 1.0, 0.426], ["C", 0.6667, 0.3333, 0.426], ["C", 0.8333, 0.6667, 0.426], ["C", 0.8333, 0.1667, 0.426], ["Si", 1.0, 0.5, 0.3841], ["Si", 0.1667, 0.8333, 0.3841], ["Si", 0.0, 0.0, 0.3841], ["Si", 0.1667, 0.3333, 0.3841], ["Si", 0.3333, 0.6667, 0.3841], ["Si", 0.3333, 0.1667, 0.3841], ["Si", 0.5, 0.5, 0.3841], ["Si", 0.6667, 0.8333, 0.3841], ["Si", 0.5, 1.0, 0.3841], ["Si", 0.6667, 0.3333, 0.3841], ["Si", 0.8333, 0.6667, 0.3841], ["Si", 0.8333, 0.1667, 0.3841], ["C", 0.1667, 0.6667, 0.3701], ["C", 0.3333, 0.0, 0.3701], ["C", 0.1667, 0.1667, 0.3701], ["C", 0.3333, 0.5, 0.3701], ["C", 0.5, 0.8333, 0.3701], ["C", 0.5, 0.3333, 0.3701], ["C", 0.6667, 0.6667, 0.3701], ["C", 0.8333, 0.0, 0.3701], ["C", 0.6667, 0.1667, 0.3701], ["C", 0.8333, 0.5, 0.3701], ["C", 0.0, 0.8333, 0.3701], ["C", 0.0, 0.3333, 0.3701], ["H", 0.1667, 0.6667, 0.3464], ["H", 0.3333, 0.0, 0.3464], ["H", 0.1667, 0.1667, 0.3464], ["H", 0.3333, 0.5, 0.3464], ["H", 0.5, 0.8333, 0.3464], ["H", 0.5, 0.3333, 0.3464], ["H", 0.6667, 0.6667, 0.3464], ["H", 0.8333, 0.0, 0.3464], ["H", 0.6667, 0.1667, 0.3464], ["H", 0.8333, 0.5, 0.3464], ["H", 0.0, 0.8333, 0.3464], ["H", 0.0, 0.3333, 0.3464], ["Si", 0.9987, 0.5005, 0.0002], ["Si", 0.1612, 0.8298, 0.0012], ["Si", 0.9926, 0.9972, 0.9986], ["Si", 0.1648, 0.3303, 0.9993], ["Si", 0.33, 0.666, 0.0004], ["Si", 0.3313, 0.1642, 0.0005], ["Si", 0.4947, 0.4947, 1.0], ["Si", 0.6592, 0.832, 0.9986], ["Si", 0.4965, 0.997, 0.0013], ["Si", 0.662, 0.3281, 0.9989], ["Si", 0.8294, 0.6667, 0.0002], ["Si", 0.834, 0.1651, 0.9999], ["C", 0.1641, 0.6649, 0.0147], ["C", 0.3297, 0.9977, 0.0141], ["C", 0.1628, 0.1631, 0.0132], ["C", 0.3298, 0.4981, 0.0134], ["C", 0.4961, 0.8313, 0.0145], ["C", 0.4981, 0.3308, 0.0142], ["C", 0.6617, 0.6647, 0.0128], ["C", 0.8283, 0.9969, 0.0137], ["C", 0.6658, 0.1642, 0.0137], ["C", 0.8292, 0.4982, 0.0132], ["C", 0.9955, 0.833, 0.0141], ["C", 0.0002, 0.3336, 0.0135], ["Si", 0.1663, 0.6662, 0.0561], ["Si", 0.3327, 0.9998, 0.056], ["Si", 0.1657, 0.1659, 0.0554], ["Si", 0.3325, 0.4995, 0.0556], ["Si", 0.4998, 0.8332, 0.056], ["Si", 0.5, 0.3331, 0.0558], ["Si", 0.6659, 0.6665, 0.0553], ["Si", 0.8323, 0.9993, 0.0554], ["Si", 0.6668, 0.1663, 0.0556], ["Si", 0.8323, 0.4996, 0.0554], ["Si", 0.999, 0.8336, 0.0558], ["Si", 0.0004, 0.3335, 0.0556], ["C", 0.1667, 0.5, 0.0696], ["C", 0.3333, 0.8333, 0.0696], ["C", 0.1667, 1.0, 0.0696], ["C", 0.3333, 0.3333, 0.0696], ["C", 0.5, 0.6667, 0.0696], ["C", 0.5, 0.1667, 0.0696], ["C", 0.6667, 0.5, 0.0696], ["C", 0.8333, 0.8333, 0.0696], ["C", 0.6667, 1.0, 0.0696], ["C", 0.8333, 0.3333, 0.0696], ["C", 0.0, 0.6667, 0.0696], ["C", 0.0, 0.1667, 0.0696], ["Si", 0.1667, 0.5, 0.1116], ["Si", 0.3333, 0.8333, 0.1116], ["Si", 0.1667, 1.0, 0.1116], ["Si", 0.3333, 0.3333, 0.1116], ["Si", 0.5, 0.6667, 0.1116], ["Si", 0.5, 0.1667, 0.1116], ["Si", 0.6667, 0.5, 0.1116], ["Si", 0.8333, 0.8333, 0.1116], ["Si", 0.6667, 1.0, 0.1116], ["Si", 0.8333, 0.3333, 0.1116], ["Si", 0.0, 0.6667, 0.1116], ["Si", 0.0, 0.1667, 0.1116], ["C", 0.1667, 0.6667, 0.1256], ["C", 0.3333, 0.0, 0.1256], ["C", 0.1667, 0.1667, 0.1256], ["C", 0.3333, 0.5, 0.1256], ["C", 0.5, 0.8333, 0.1256], ["C", 0.5, 0.3333, 0.1256], ["C", 0.6667, 0.6667, 0.1256], ["C", 0.8333, 0.0, 0.1256], ["C", 0.6667, 0.1667, 0.1256], ["C", 0.8333, 0.5, 0.1256], ["C", 0.0, 0.8333, 0.1256], ["C", 0.0, 0.3333, 0.1256], ["Si", 0.1667, 0.6667, 0.1674], ["Si", 0.3333, 0.0, 0.1674], ["Si", 0.1667, 0.1667, 0.1674], ["Si", 0.3333, 0.5, 0.1674], ["Si", 0.5, 0.8333, 0.1674], ["Si", 0.5, 0.3333, 0.1674], ["Si", 0.6667, 0.6667, 0.1674], ["Si", 0.8333, 0.0, 0.1674], ["Si", 0.6667, 0.1667, 0.1674], ["Si", 0.8333, 0.5, 0.1674], ["Si", 0.0, 0.8333, 0.1674], ["Si", 0.0, 0.3333, 0.1674], ["C", 1.0, 0.5, 0.1812], ["C", 0.1667, 0.8333, 0.1812], ["C", 0.0, 0.0, 0.1812], ["C", 0.1667, 0.3333, 0.1812], ["C", 0.3333, 0.6667, 0.1812], ["C", 0.3333, 0.1667, 0.1812], ["C", 0.5, 0.5, 0.1812], ["C", 0.6667, 0.8333, 0.1812], ["C", 0.5, 1.0, 0.1812], ["C", 0.6667, 0.3333, 0.1812], ["C", 0.8333, 0.6667, 0.1812], ["C", 0.8333, 0.1667, 0.1812], ["Si", 1.0, 0.5, 0.2232], ["Si", 0.1667, 0.8333, 0.2232], ["Si", 0.0, 0.0, 0.2232], ["Si", 0.1667, 0.3333, 0.2232], ["Si", 0.3333, 0.6667, 0.2232], ["Si", 0.3333, 0.1667, 0.2232], ["Si", 0.5, 0.5, 0.2232], ["Si", 0.6667, 0.8333, 0.2232], ["Si", 0.5, 1.0, 0.2232], ["Si", 0.6667, 0.3333, 0.2232], ["Si", 0.8333, 0.6667, 0.2232], ["Si", 0.8333, 0.1667, 0.2232], ["C", 0.1667, 0.6667, 0.2372], ["C", 0.3333, 0.0, 0.2372], ["C", 0.1667, 0.1667, 0.2372], ["C", 0.3333, 0.5, 0.2372], ["C", 0.5, 0.8333, 0.2372], ["C", 0.5, 0.3333, 0.2372], ["C", 0.6667, 0.6667, 0.2372], ["C", 0.8333, 0.0, 0.2372], ["C", 0.6667, 0.1667, 0.2372], ["C", 0.8333, 0.5, 0.2372], ["C", 0.0, 0.8333, 0.2372], ["C", 0.0, 0.3333, 0.2372], ["H", 0.1667, 0.6667, 0.2609], ["H", 0.3333, 0.0, 0.2609], ["H", 0.1667, 0.1667, 0.2609], ["H", 0.3333, 0.5, 0.2609], ["H", 0.5, 0.8333, 0.2609], ["H", 0.5, 0.3333, 0.2609], ["H", 0.6667, 0.6667, 0.2609], ["H", 0.8333, 0.0, 0.2609], ["H", 0.6667, 0.1667, 0.2609], ["H", 0.8333, 0.5, 0.2609], ["H", 0.0, 0.8333, 0.2609], ["H", 0.0, 0.3333, 0.2609], ["O", 0.8341, 0.9917, 0.9122], ["Ti", 0.9785, 0.4972, 0.6832], ["O", 0.0103, 0.7188, 0.7534], ["Mg", 0.4647, 0.779, 0.838], ["O", 0.0177, 0.7801, 0.91], ["O", 0.5357, 0.6988, 0.749], ["O", 0.6218, 0.8731, 0.8059], ["O", 0.5803, 0.1049, 0.8141], ["O", 0.5186, 0.3981, 0.6951], ["O", 0.9726, 0.9964, 0.9624], ["O", 0.1635, 0.1869, 0.6886], ["O", 0.8559, 0.18, 0.9639], ["O", 0.8069, 0.4868, 0.6935], ["O", 0.6097, 0.0971, 0.9135], ["Ti", 0.6603, 0.8668, 0.7672], ["O", 0.1701, 0.3158, 0.9624], ["O", 0.0214, 0.6552, 0.8628], ["Ti", 0.0014, 0.1894, 0.668], ["N", 0.6753, 0.8462, 0.646], ["Mg", 0.6552, 0.3504, 0.722], ["O", 0.8625, 0.5056, 0.9164], ["O", 0.0283, 0.5477, 0.8009], ["O", 0.8545, 0.1705, 0.7994], ["O", 0.3834, 0.444, 0.9072], ["O", 0.4683, 0.4796, 0.8029], ["Ti", 0.3043, 0.4211, 0.8269], ["Ti", 0.1887, 0.8262, 0.8837], ["O", 0.8552, 0.9301, 0.764], ["N", 0.977, 0.3195, 0.6956], ["Ti", 0.001, 0.1395, 0.7866], ["O", 0.8619, 0.1763, 0.642], ["O", 0.2996, 0.8319, 0.7448], ["Mg", 0.1723, 0.3253, 0.7235], ["O", 0.4713, 0.4697, 0.964], ["O", 0.5041, 0.7506, 0.9091], ["O", 0.175, 0.4747, 0.8453], ["Ti", 0.6434, 0.1926, 0.7742], ["O", 0.6457, 0.1452, 0.7023], ["O", 0.7781, 0.2097, 0.8573], ["Ti", 0.1921, 0.0129, 0.8231], ["O", 0.4234, 0.2281, 0.9113], ["O", 0.4599, 0.8372, 0.7011], ["O", 0.3033, 0.0026, 0.701], ["O", 0.2923, 0.7748, 0.8585], ["O", 0.321, 0.1716, 0.6441], ["O", 0.9171, 0.2503, 0.9106], ["Ti", 0.5074, 0.1573, 0.9402], ["Ti", 0.1778, 0.7036, 0.7781], ["Mg", 0.9923, 0.3896, 0.7724], ["O", 0.3014, 0.7115, 0.8059], ["O", 0.8197, 0.6828, 0.6449], ["Mg", 0.3397, 0.3508, 0.6675], ["O", 0.3326, 0.6775, 0.964], ["O", 0.4829, 0.9895, 0.9645], ["O", 0.3273, 0.1492, 0.799], ["O", 0.1372, 0.8406, 0.803], ["O", 0.4599, 0.6007, 0.8526], ["O", 0.6509, 0.9413, 0.8615], ["Ti", 0.1838, 0.0173, 0.6707], ["O", 0.9909, 0.2171, 0.7481], ["Ti", 0.8126, 0.8387, 0.674], ["N", 0.1319, 0.6648, 0.7006], ["Ti", 0.5227, 0.6119, 0.8901], ["Ti", 0.8379, 0.595, 0.8849], ["O", 0.6747, 0.3636, 0.7968], ["Ti", 0.7106, 0.0597, 0.828], ["O", 0.9949, 0.5096, 0.9639], ["O", 0.6372, 0.0168, 0.7514], ["O", 0.1507, 0.1785, 0.9138], ["O", 0.1647, 0.3329, 0.6432], ["O", 0.1729, 0.5513, 0.7525], ["O", 0.0169, 0.8726, 0.6935], ["Ti", 0.2726, 0.1794, 0.8848], ["Ti", 0.1386, 0.613, 0.8366], ["N", 0.649, 0.2996, 0.9612], ["Ti", 0.5297, 0.5619, 0.7212], ["Mg", 0.675, 0.3037, 0.8385], ["Ti", 0.9649, 0.8422, 0.7809], ["O", 0.0008, 0.0109, 0.6449], ["O", 0.6285, 0.4977, 0.7477], ["Ti", 0.1188, 0.8312, 0.7224], ["O", 0.5057, 0.4988, 0.6432], ["N", 0.6781, 0.6841, 0.695], ["Ti", 0.3335, 0.3291, 0.94], ["O", 0.8384, 0.6806, 0.9631], ["O", 0.7175, 0.6717, 0.8997], ["Ti", 0.4787, 0.0153, 0.7195], ["O", 0.8502, 0.0316, 0.695], ["O", 0.1513, 0.3129, 0.7986], ["N", 0.4978, 0.1646, 0.7483], ["O", 0.7992, 0.3078, 0.749], ["Ti", 0.2829, 0.6644, 0.72], ["O", 0.1359, 0.9892, 0.7506], ["O", 0.1721, 0.8781, 0.6441], ["Ti", 0.4372, 0.8209, 0.9377], ["Ti", 0.8327, 0.1701, 0.7191], ["Ti", 0.669, 0.5081, 0.6682], ["Ti", 0.9891, 0.6731, 0.9431], ["Ti", 0.505, 0.839, 0.6611], ["O", 0.669, 0.3685, 0.643], ["Ti", 0.9743, 0.1432, 0.9338], ["O", 0.9997, 0.509, 0.6435], ["O", 0.3172, 0.3072, 0.746], ["O", 0.7972, 0.6906, 0.7955], ["Ti", 0.6389, 0.5123, 0.7879], ["O", 0.305, 0.8425, 0.9163], ["O", 0.6429, 0.8288, 0.9628], ["Mg", 0.8431, 0.3389, 0.9398], ["O", 0.1406, 0.8103, 0.9655], ["O", 0.353, 0.6836, 0.6435], ["N", 0.2186, 0.0014, 0.8668], ["O", 0.3373, 0.521, 0.7065], ["Mg", 0.7854, 0.815, 0.9361], ["O", 0.7092, 0.4659, 0.8614], ["O", 0.5007, 0.9904, 0.6434], ["N", 0.0224, 0.002, 0.81], ["Ti", 0.7467, 0.0917, 0.8915], ["O", 0.3435, 0.1697, 0.9638], ["O", 0.2903, 0.2784, 0.8503], ["Ti", 0.3139, 0.1523, 0.7584]]}, "structure_after_r2scan": {"lattice_angstrom": [[9.228, 5.328, 0.0], [-9.228, 5.328, 0.0], [0.0, 0.0, 45.128]], "sites_fractional": [["Si", 0.0012, 0.5032, 0.6071], ["Si", 0.1697, 0.8412, 0.6081], ["Si", 0.0013, 0.003, 0.6073], ["Si", 0.1671, 0.3356, 0.6068], ["Si", 0.3361, 0.6692, 0.607], ["Si", 0.3342, 0.1689, 0.6074], ["Si", 0.5024, 0.5019, 0.607], ["Si", 0.671, 0.8368, 0.6075], ["Si", 0.502, 0.0019, 0.6071], ["Si", 0.668, 0.3387, 0.6072], ["Si", 0.8337, 0.6711, 0.6076], ["Si", 0.8383, 0.1698, 0.6065], ["C", 0.169, 0.6717, 0.5946], ["C", 0.3365, 0.0038, 0.5935], ["C", 0.1673, 0.1684, 0.5933], ["C", 0.3348, 0.5018, 0.5938], ["C", 0.5029, 0.8357, 0.5931], ["C", 0.5001, 0.3345, 0.5931], ["C", 0.6679, 0.6689, 0.5933], ["C", 0.8358, 0.0021, 0.5929], ["C", 0.6694, 0.1705, 0.5945], ["C", 0.8356, 0.505, 0.5936], ["C", 0.0008, 0.836, 0.594], ["C", 0.0025, 0.3379, 0.5928], ["Si", 0.1671, 0.6678, 0.552], ["Si", 0.3339, 0.0006, 0.5516], ["Si", 0.1665, 0.1666, 0.5515], ["Si", 0.3336, 0.5001, 0.5516], ["Si", 0.5007, 0.8336, 0.5515], ["Si", 0.4996, 0.3331, 0.5515], ["Si", 0.6668, 0.667, 0.5516], ["Si", 0.8337, 1.0, 0.5514], ["Si", 0.667, 0.1673, 0.5519], ["Si", 0.8337, 0.5011, 0.5517], ["Si", 0.9998, 0.8336, 0.5518], ["Si", 0.0005, 0.3341, 0.5513], ["C", 0.1667, 0.5, 0.5376], ["C", 0.3333, 0.8333, 0.5376], ["C", 0.1667, 1.0, 0.5376], ["C", 0.3333, 0.3333, 0.5376], ["C", 0.5, 0.6667, 0.5376], ["C", 0.5, 0.1667, 0.5376], ["C", 0.6667, 0.5, 0.5376], ["C", 0.8333, 0.8333, 0.5376], ["C", 0.6667, 1.0, 0.5376], ["C", 0.8333, 0.3333, 0.5376], ["C", 0.0, 0.6667, 0.5376], ["C", 0.0, 0.1667, 0.5376], ["Si", 0.1667, 0.5, 0.4957], ["Si", 0.3333, 0.8333, 0.4957], ["Si", 0.1667, 1.0, 0.4957], ["Si", 0.3333, 0.3333, 0.4957], ["Si", 0.5, 0.6667, 0.4957], ["Si", 0.5, 0.1667, 0.4957], ["Si", 0.6667, 0.5, 0.4957], ["Si", 0.8333, 0.8333, 0.4957], ["Si", 0.6667, 1.0, 0.4957], ["Si", 0.8333, 0.3333, 0.4957], ["Si", 0.0, 0.6667, 0.4957], ["Si", 0.0, 0.1667, 0.4957], ["C", 0.1667, 0.6667, 0.4817], ["C", 0.3333, 0.0, 0.4817], ["C", 0.1667, 0.1667, 0.4817], ["C", 0.3333, 0.5, 0.4817], ["C", 0.5, 0.8333, 0.4817], ["C", 0.5, 0.3333, 0.4817], ["C", 0.6667, 0.6667, 0.4817], ["C", 0.8333, 0.0, 0.4817], ["C", 0.6667, 0.1667, 0.4817], ["C", 0.8333, 0.5, 0.4817], ["C", 0.0, 0.8333, 0.4817], ["C", 0.0, 0.3333, 0.4817], ["Si", 0.1667, 0.6667, 0.4399], ["Si", 0.3333, 0.0, 0.4399], ["Si", 0.1667, 0.1667, 0.4399], ["Si", 0.3333, 0.5, 0.4399], ["Si", 0.5, 0.8333, 0.4399], ["Si", 0.5, 0.3333, 0.4399], ["Si", 0.6667, 0.6667, 0.4399], ["Si", 0.8333, 0.0, 0.4399], ["Si", 0.6667, 0.1667, 0.4399], ["Si", 0.8333, 0.5, 0.4399], ["Si", 0.0, 0.8333, 0.4399], ["Si", 0.0, 0.3333, 0.4399], ["C", 1.0, 0.5, 0.426], ["C", 0.1667, 0.8333, 0.426], ["C", 0.0, 0.0, 0.426], ["C", 0.1667, 0.3333, 0.426], ["C", 0.3333, 0.6667, 0.426], ["C", 0.3333, 0.1667, 0.426], ["C", 0.5, 0.5, 0.426], ["C", 0.6667, 0.8333, 0.426], ["C", 0.5, 1.0, 0.426], ["C", 0.6667, 0.3333, 0.426], ["C", 0.8333, 0.6667, 0.426], ["C", 0.8333, 0.1667, 0.426], ["Si", 1.0, 0.5, 0.3841], ["Si", 0.1667, 0.8333, 0.3841], ["Si", 0.0, 0.0, 0.3841], ["Si", 0.1667, 0.3333, 0.3841], ["Si", 0.3333, 0.6667, 0.3841], ["Si", 0.3333, 0.1667, 0.3841], ["Si", 0.5, 0.5, 0.3841], ["Si", 0.6667, 0.8333, 0.3841], ["Si", 0.5, 1.0, 0.3841], ["Si", 0.6667, 0.3333, 0.3841], ["Si", 0.8333, 0.6667, 0.3841], ["Si", 0.8333, 0.1667, 0.3841], ["C", 0.1667, 0.6667, 0.3701], ["C", 0.3333, 0.0, 0.3701], ["C", 0.1667, 0.1667, 0.3701], ["C", 0.3333, 0.5, 0.3701], ["C", 0.5, 0.8333, 0.3701], ["C", 0.5, 0.3333, 0.3701], ["C", 0.6667, 0.6667, 0.3701], ["C", 0.8333, 0.0, 0.3701], ["C", 0.6667, 0.1667, 0.3701], ["C", 0.8333, 0.5, 0.3701], ["C", 0.0, 0.8333, 0.3701], ["C", 0.0, 0.3333, 0.3701], ["H", 0.1667, 0.6667, 0.3464], ["H", 0.3333, 0.0, 0.3464], ["H", 0.1667, 0.1667, 0.3464], ["H", 0.3333, 0.5, 0.3464], ["H", 0.5, 0.8333, 0.3464], ["H", 0.5, 0.3333, 0.3464], ["H", 0.6667, 0.6667, 0.3464], ["H", 0.8333, 0.0, 0.3464], ["H", 0.6667, 0.1667, 0.3464], ["H", 0.8333, 0.5, 0.3464], ["H", 0.0, 0.8333, 0.3464], ["H", 0.0, 0.3333, 0.3464], ["Si", 0.9986, 0.4987, 0.0004], ["Si", 0.1613, 0.828, 0.001], ["Si", 0.9931, 0.9958, 0.9989], ["Si", 0.1654, 0.329, 0.9993], ["Si", 0.3298, 0.6643, 0.0007], ["Si", 0.332, 0.1632, 0.0005], ["Si", 0.4949, 0.4937, 0.0001], ["Si", 0.6594, 0.8316, 0.9989], ["Si", 0.4976, 0.9962, 0.0014], ["Si", 0.6623, 0.3272, 0.9991], ["Si", 0.8301, 0.6661, 0.0002], ["Si", 0.8346, 0.1642, 0.9999], ["C", 0.1643, 0.6635, 0.0146], ["C", 0.3301, 0.9964, 0.0138], ["C", 0.1635, 0.1621, 0.0132], ["C", 0.3301, 0.4971, 0.0135], ["C", 0.496, 0.8302, 0.0145], ["C", 0.4982, 0.33, 0.0143], ["C", 0.6622, 0.6642, 0.0126], ["C", 0.8286, 0.996, 0.0138], ["C", 0.6664, 0.1633, 0.0138], ["C", 0.8297, 0.4977, 0.0132], ["C", 0.9964, 0.8321, 0.014], ["C", 0.0006, 0.3325, 0.0135], ["Si", 0.1663, 0.6659, 0.0561], ["Si", 0.3325, 0.9994, 0.0558], ["Si", 0.1658, 0.1656, 0.0554], ["Si", 0.3324, 0.4992, 0.0556], ["Si", 0.4997, 0.833, 0.056], ["Si", 0.5, 0.3328, 0.0558], ["Si", 0.6659, 0.6663, 0.0553], ["Si", 0.8322, 0.9991, 0.0555], ["Si", 0.6669, 0.1661, 0.0556], ["Si", 0.8322, 0.4994, 0.0554], ["Si", 0.9992, 0.8335, 0.0557], ["Si", 0.0006, 0.3334, 0.0555], ["C", 0.1667, 0.5, 0.0696], ["C", 0.3333, 0.8333, 0.0696], ["C", 0.1667, 1.0, 0.0696], ["C", 0.3333, 0.3333, 0.0696], ["C", 0.5, 0.6667, 0.0696], ["C", 0.5, 0.1667, 0.0696], ["C", 0.6667, 0.5, 0.0696], ["C", 0.8333, 0.8333, 0.0696], ["C", 0.6667, 1.0, 0.0696], ["C", 0.8333, 0.3333, 0.0696], ["C", 0.0, 0.6667, 0.0696], ["C", 0.0, 0.1667, 0.0696], ["Si", 0.1667, 0.5, 0.1116], ["Si", 0.3333, 0.8333, 0.1116], ["Si", 0.1667, 1.0, 0.1116], ["Si", 0.3333, 0.3333, 0.1116], ["Si", 0.5, 0.6667, 0.1116], ["Si", 0.5, 0.1667, 0.1116], ["Si", 0.6667, 0.5, 0.1116], ["Si", 0.8333, 0.8333, 0.1116], ["Si", 0.6667, 1.0, 0.1116], ["Si", 0.8333, 0.3333, 0.1116], ["Si", 0.0, 0.6667, 0.1116], ["Si", 0.0, 0.1667, 0.1116], ["C", 0.1667, 0.6667, 0.1256], ["C", 0.3333, 0.0, 0.1256], ["C", 0.1667, 0.1667, 0.1256], ["C", 0.3333, 0.5, 0.1256], ["C", 0.5, 0.8333, 0.1256], ["C", 0.5, 0.3333, 0.1256], ["C", 0.6667, 0.6667, 0.1256], ["C", 0.8333, 0.0, 0.1256], ["C", 0.6667, 0.1667, 0.1256], ["C", 0.8333, 0.5, 0.1256], ["C", 0.0, 0.8333, 0.1256], ["C", 0.0, 0.3333, 0.1256], ["Si", 0.1667, 0.6667, 0.1674], ["Si", 0.3333, 0.0, 0.1674], ["Si", 0.1667, 0.1667, 0.1674], ["Si", 0.3333, 0.5, 0.1674], ["Si", 0.5, 0.8333, 0.1674], ["Si", 0.5, 0.3333, 0.1674], ["Si", 0.6667, 0.6667, 0.1674], ["Si", 0.8333, 0.0, 0.1674], ["Si", 0.6667, 0.1667, 0.1674], ["Si", 0.8333, 0.5, 0.1674], ["Si", 0.0, 0.8333, 0.1674], ["Si", 0.0, 0.3333, 0.1674], ["C", 1.0, 0.5, 0.1812], ["C", 0.1667, 0.8333, 0.1812], ["C", 0.0, 0.0, 0.1812], ["C", 0.1667, 0.3333, 0.1812], ["C", 0.3333, 0.6667, 0.1812], ["C", 0.3333, 0.1667, 0.1812], ["C", 0.5, 0.5, 0.1812], ["C", 0.6667, 0.8333, 0.1812], ["C", 0.5, 1.0, 0.1812], ["C", 0.6667, 0.3333, 0.1812], ["C", 0.8333, 0.6667, 0.1812], ["C", 0.8333, 0.1667, 0.1812], ["Si", 1.0, 0.5, 0.2232], ["Si", 0.1667, 0.8333, 0.2232], ["Si", 0.0, 0.0, 0.2232], ["Si", 0.1667, 0.3333, 0.2232], ["Si", 0.3333, 0.6667, 0.2232], ["Si", 0.3333, 0.1667, 0.2232], ["Si", 0.5, 0.5, 0.2232], ["Si", 0.6667, 0.8333, 0.2232], ["Si", 0.5, 1.0, 0.2232], ["Si", 0.6667, 0.3333, 0.2232], ["Si", 0.8333, 0.6667, 0.2232], ["Si", 0.8333, 0.1667, 0.2232], ["C", 0.1667, 0.6667, 0.2372], ["C", 0.3333, 0.0, 0.2372], ["C", 0.1667, 0.1667, 0.2372], ["C", 0.3333, 0.5, 0.2372], ["C", 0.5, 0.8333, 0.2372], ["C", 0.5, 0.3333, 0.2372], ["C", 0.6667, 0.6667, 0.2372], ["C", 0.8333, 0.0, 0.2372], ["C", 0.6667, 0.1667, 0.2372], ["C", 0.8333, 0.5, 0.2372], ["C", 0.0, 0.8333, 0.2372], ["C", 0.0, 0.3333, 0.2372], ["H", 0.1667, 0.6667, 0.2609], ["H", 0.3333, 0.0, 0.2609], ["H", 0.1667, 0.1667, 0.2609], ["H", 0.3333, 0.5, 0.2609], ["H", 0.5, 0.8333, 0.2609], ["H", 0.5, 0.3333, 0.2609], ["H", 0.6667, 0.6667, 0.2609], ["H", 0.8333, 0.0, 0.2609], ["H", 0.6667, 0.1667, 0.2609], ["H", 0.8333, 0.5, 0.2609], ["H", 0.0, 0.8333, 0.2609], ["H", 0.0, 0.3333, 0.2609], ["O", 0.8396, 0.9922, 0.9127], ["Ti", 0.9791, 0.4872, 0.6828], ["O", 0.0134, 0.7081, 0.7531], ["Mg", 0.4743, 0.7745, 0.8387], ["O", 0.0282, 0.7716, 0.9099], ["O", 0.5477, 0.6891, 0.7501], ["O", 0.6334, 0.8649, 0.8069], ["O", 0.592, 0.0968, 0.8146], ["O", 0.5228, 0.3915, 0.6951], ["O", 0.9732, 0.993, 0.9627], ["O", 0.1677, 0.1802, 0.6885], ["O", 0.8574, 0.1773, 0.9639], ["O", 0.8097, 0.478, 0.6932], ["O", 0.6316, 0.1171, 0.9133], ["Ti", 0.6701, 0.8585, 0.7681], ["O", 0.1714, 0.3132, 0.9623], ["O", 0.0312, 0.6457, 0.8634], ["Ti", 0.0029, 0.1819, 0.6675], ["N", 0.6751, 0.8401, 0.6461], ["Mg", 0.6596, 0.339, 0.7218], ["O", 0.8627, 0.4993, 0.9162], ["O", 0.0366, 0.5363, 0.8014], ["O", 0.8653, 0.1639, 0.7993], ["O", 0.3907, 0.4389, 0.9071], ["O", 0.476, 0.4685, 0.8032], ["Ti", 0.3144, 0.414, 0.8276], ["Ti", 0.2, 0.8189, 0.8848], ["O", 0.8645, 0.9202, 0.7642], ["N", 0.9799, 0.3113, 0.6958], ["Ti", 0.0126, 0.1332, 0.7866], ["O", 0.8634, 0.1713, 0.6421], ["O", 0.3024, 0.8187, 0.7443], ["Mg", 0.1797, 0.3099, 0.7238], ["O", 0.4726, 0.4691, 0.964], ["O", 0.513, 0.7437, 0.9098], ["O", 0.1835, 0.4651, 0.8458], ["Ti", 0.6484, 0.1787, 0.7744], ["O", 0.6494, 0.1343, 0.7025], ["O", 0.7966, 0.2096, 0.8564], ["Ti", 0.1971, 0.9976, 0.8235], ["O", 0.4266, 0.2219, 0.911], ["O", 0.4634, 0.8263, 0.7009], ["O", 0.3077, 0.9923, 0.7002], ["O", 0.3009, 0.7658, 0.8589], ["O", 0.3229, 0.1673, 0.644], ["O", 0.9317, 0.2537, 0.9107], ["Ti", 0.5138, 0.1558, 0.9403], ["Ti", 0.1829, 0.6912, 0.7786], ["Mg", 0.9954, 0.3773, 0.7727], ["O", 0.3096, 0.7037, 0.8061], ["O", 0.8207, 0.678, 0.6448], ["Mg", 0.3417, 0.3457, 0.6675], ["O", 0.3329, 0.673, 0.9641], ["O", 0.4893, 0.9893, 0.9644], ["O", 0.3391, 0.1336, 0.8007], ["O", 0.1399, 0.8266, 0.803], ["O", 0.4685, 0.5947, 0.8527], ["O", 0.6583, 0.9404, 0.8626], ["Ti", 0.1866, 0.01, 0.6705], ["O", 0.9979, 0.2071, 0.748], ["Ti", 0.8144, 0.8298, 0.6732], ["N", 0.1352, 0.6549, 0.7002], ["Ti", 0.5306, 0.6054, 0.8903], ["Ti", 0.8459, 0.5906, 0.8845], ["O", 0.6827, 0.3533, 0.7964], ["Ti", 0.7234, 0.053, 0.8287], ["O", 0.9932, 0.5046, 0.9639], ["O", 0.6436, 0.0049, 0.7518], ["O", 0.1557, 0.1738, 0.9143], ["O", 0.1655, 0.3279, 0.6433], ["O", 0.1744, 0.5403, 0.7525], ["O", 0.022, 0.8649, 0.6933], ["Ti", 0.2756, 0.1694, 0.8853], ["Ti", 0.1473, 0.604, 0.8374], ["N", 0.65, 0.3, 0.9613], ["Ti", 0.5365, 0.5533, 0.7216], ["Mg", 0.6898, 0.2997, 0.8381], ["Ti", 0.9711, 0.8303, 0.7807], ["O", 0.0018, 0.0047, 0.6447], ["O", 0.634, 0.4849, 0.7474], ["Ti", 0.1225, 0.8201, 0.722], ["O", 0.5077, 0.4948, 0.6433], ["N", 0.6837, 0.6773, 0.6952], ["Ti", 0.3368, 0.3259, 0.9405], ["O", 0.8385, 0.6787, 0.9629], ["O", 0.7259, 0.6684, 0.8997], ["Ti", 0.4807, 0.0041, 0.719], ["O", 0.8551, 0.0244, 0.6947], ["O", 0.162, 0.3049, 0.7991], ["N", 0.5014, 0.1502, 0.7486], ["O", 0.8036, 0.2952, 0.749], ["Ti", 0.2842, 0.6524, 0.7199], ["O", 0.1439, 0.9768, 0.7508], ["O", 0.1738, 0.8719, 0.6438], ["Ti", 0.4491, 0.8152, 0.9391], ["Ti", 0.8386, 0.1616, 0.7191], ["Ti", 0.6701, 0.5003, 0.6677], ["Ti", 0.988, 0.6662, 0.9436], ["Ti", 0.5051, 0.8336, 0.6606], ["O", 0.6696, 0.362, 0.6429], ["Ti", 0.9822, 0.1433, 0.9348], ["O", 0.9996, 0.5026, 0.6433], ["O", 0.3212, 0.2922, 0.7476], ["O", 0.804, 0.6787, 0.7953], ["Ti", 0.6453, 0.5008, 0.7876], ["O", 0.3262, 0.8499, 0.9162], ["O", 0.6411, 0.829, 0.9628], ["Mg", 0.8418, 0.3319, 0.9393], ["O", 0.1405, 0.8054, 0.9653], ["O", 0.3518, 0.6781, 0.6434], ["N", 0.223, 0.991, 0.8671], ["O", 0.3427, 0.51, 0.7074], ["Mg", 0.7843, 0.8126, 0.9361], ["O", 0.7185, 0.4611, 0.8607], ["O", 0.5008, 0.9861, 0.6434], ["N", 0.0313, 0.9941, 0.81], ["Ti", 0.7623, 0.0984, 0.8917], ["O", 0.3458, 0.1682, 0.9637], ["O", 0.2998, 0.2711, 0.8509], ["Ti", 0.3198, 0.1386, 0.7602]]}, "definitions": "The barrier for holes is the channel's valence edge less the insulator's, and that for electrons is the insulator's conduction edge less the channel's. By our own rule, the glass's valence edge passes over one filled level for every 20 anions, which in oxides usually puts it 0.2 to 0.7 eV under the highest, and with nitrogen can put it further. Its conduction edge passes over up to as many empty levels that are spread over fewer than ten atoms.", "run_times": ["r²SCAN and HSE06 on the channel's crystal (8 atoms): 8 s on 16 vCPUs (Intel Xeon).", "melt, quench and vibrations of the glass with PET-MAD, 6 runs (109 atoms): 1,900 to 3,151 s each on 4 vCPUs (AMD EPYC).", "r²SCAN relaxation of the glass in the DFT code, 6 runs (109 atoms): 133 to 521 s each on 16 vCPUs (AMD EPYC, Intel Xeon).", "levels of the glass in the DFT code, once with HSE06 and twice with dielectric-dependent PBE0, 6 runs (109 atoms): 459 to 839 s each on 16 vCPUs (AMD EPYC, Intel Xeon).", "melt and quench of the insulator on the channel with PET-MAD, 10 runs (288 atoms): 642 to 1,975 s each on 16 vCPUs (AMD EPYC, Intel Xeon).", "r²SCAN relaxation of the stack in the DFT code, 10 runs (384 atoms): 192 to 685 s each on 16 vCPUs (AMD EPYC, Intel Xeon)."]}